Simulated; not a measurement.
{"formula": "CaMnFeP2", "space_group": "I-4m2", "property": "surface energy and work function", "of": {"face": "(1 0 1)", "terminations": ["P, with Fe at 0.42 Å beneath it as cut", "P, with Mn at 0.42 Å beneath it as cut"]}, "method": {"name": "r²SCAN on a slab", "program": "dft", "known_error": "In our r²SCAN tests on four faces of Fe and Ni, work functions were 0.25 to 1.0 eV too low, and Fe's mean surface energy matched measurement; other magnets' are untested."}, "notes": ["The slab was started in the crystal's magnetic order, and no other was tried at the face.", "The surface stress is rough: in our test on one face of a metal, it went from 0.8 to 1.9 N/m with the mesh and the thickness.", "The moments are sizes, for each element's outermost atoms, however deep those lie. Each is within a sphere whose radius is about 0.4 of its atom's shortest bond, so a change in that bond at the face changes the value by that alone.", "The cut breaks 17.5 Ca–P (3.13 Å), 8.7 Mn–Fe (2.74 Å), 4.4 Fe–P (2.32 Å) and 4.4 Mn–P (2.32 Å) bonds per nm², for the two new faces together.", "The slab's two sides differ, so its energy and stress are their means, and any pair of numbers is in the order of the terminations.", "The slab is bare and stoichiometric. A learned potential (PET-OMat) chose its cut and starting positions, from which r²SCAN relaxed it, with its middle held. A reconstruction may have been missed, and no other thickness was tried.", "The remaining notes are on the crystal's structure and ground state.", "r²SCAN puts the magnetic metals Cr, Fe and Co too low in energy beside many of their compounds, so one that has been made can seem unstable, most of all where that element is among its competing phases.", "r²SCAN can give a metal moments that are too large, or that the real one lacks, and can choose the wrong order."], "caution": "The crystal's structure or ground state is in some doubt; see the notes after the results.", "values": {"mean_surface_energy_J_per_m2": 1.02, "work_function_eV": [4.54, 4.05], "mean_tensile_surface_stress_averaged_over_directions_N_per_m": -0.6, "outer_atoms_move_out_from_slab_middle_A": [{"P": -0.02}, {"P": -0.03}], "moment_within_spheres_of_topmost_atoms_μB": [{"Fe": 2.75, "Mn": 3.06}, {"Fe": 2.38, "Mn": 3.72}], "their_moment_within_spheres_in_the_crystal_μB": [{"Fe": 2.31, "Mn": 3.17}, {"Fe": 2.31, "Mn": 3.17}]}, "structure": {"cell": {"a": 3.873, "c": 11.173}, "sites": [["Ca", "2a", 0, 0, 0], ["Mn", "2c", 0, 0.5, 0.25], ["Fe", "2d", 0, 0.5, 0.75], ["P", "4e", 0, 0, 0.3636]], "relaxed_in": "r²SCAN", "starting_structure": "a calculated one from the Open Quantum Materials Database", "slab": {"atoms": 15, "thickness_A": 11.0, "surface_cell": {"a": 3.87, "b": 6.22, "gamma": 108.1}}}, "ground_state": {"method": "r²SCAN", "program": "dft", "energy_above_hull_meV_per_atom": 84, "magnetic_order": "ferrimagnetic", "kind_of_order_is_decided_in_this_method": false}, "notes_on_the_results": {"notes": ["Another cut of this face gives 1.2 J/m², as the mean of its two sides.", "The remaining notes are on the crystal's structure and ground state.", "The magnetic order is undecided, since the lowest states are too close to rank with confidence."]}, "run_times": {"this_property": ["The learned potential PET-OMat, first guess at the structure, which DFT may not use (5 atoms): 12 s on 4 vCPUs (AMD EPYC).", "The learned potential PET-OMat, screening and relaxations of candidate slabs, 3 runs (at most 96 atoms): from 36 s (1 face) to 2.1 min (12 faces) on 16 vCPUs, summing to 3.4 min.", "r²SCAN relaxation in a fixed cell, 5 runs (spin-polarised, cell with vacuum): from 71 s (30 atoms, 49 k-points, 5 steps) to 2.9 min (25 atoms, 50 k-points, 5 steps) on 16 vCPUs, summing to 8.2 min.", "r²SCAN single point, 7 runs (spin-polarised): from 57 s (5 atoms, 3,528 k-points) to 2.5 min (25 atoms, 98 k-points, cell with vacuum) on 16 vCPUs, summing to 11 min.", "r²SCAN single point, 2 runs (5 atoms, spin-polarised): 49 s (2,352 k-points) and 90 s (2,450 k-points) on 4 vCPUs (AMD EPYC).", "Together these used 6.1 vCPU-hours.", "These runs were for 5 cuts of its faces together."]}}